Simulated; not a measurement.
{"step": "Ru(acac)(CO)* → Ru(acac)* + CO*", "abbreviations": {"acac": "acetylacetonate, C5H7O2"}, "face": "RuAl(100)", "about": "Part of a network of reactions for the thermal atomic layer deposition of RuAl on itself. The slab was cut from the crystal at rev-vdW-DF2's lattice (a = 2.993 Å), and is 8.8 Å thick, with its lowest 57% of atoms held and Al outermost. In rev-vdW-DF2 it had the lowest surface energy of 8 endings of 5 low-index faces that aren't polar, each in its smallest cell, at chemical potentials midway between those of the film's equilibria with its two neighbouring solids. In rev-vdW-DF2's tests of this slab with Cl, CO and an adatom, a finer k-mesh than the energies' moved an energy of adsorption by up to 0.02 eV (0.9%), a wider cell (where the site was the same) by 0.02 eV (0.9%), and more held layers by 0.02 eV (1.2%), where the percentages are of those energies' mean size.", "method": "Plane-wave PAW DFT in our DFT code. rev-vdW-DF2 made the structures and vibrations, from starts that learned potentials proposed, and r²SCAN+rVV10, optB88-vdW and RPBE are single points on those structures. optB88-vdW is close kin to rev-vdW-DF2, so their agreement shows little, and RPBE has no dispersion, so it binds large fragments too weakly. A star marks what is adsorbed. Each fragment is alone in its cell on a clean face, where a film that grows is crowded and rough. Energies are electronic, with no zero-point energy unless they say so. The slab is Al72Ru54, with its lowest 72 atoms held, in a cell of 1.61 nm² by 27.5 Å, with a dipole correction. Its k-mesh is 2×2 shifted for structures and 3×3 for energies, which are extrapolated from a Gaussian smearing of 0.2 eV. Each energy had a search for lower electronic states. rev-vdW-DF2's also tested for a magnet, and the other methods have spin only where it found one. Wavenumbers are with the slab held still, so by the reduced mass the stretch of a bond to one of its atoms is too low, by up to about half where that atom is much the lighter. Reactants and products are each at their lowest found, and apart, from runs that aren't among those timed here. Atoms count as bonded within 1.22 times the sum of their covalent radii plus 0.1 Å, and hollows of different stacking aren't told apart.", "search": "The learned potential PET-MAD began 18 scans and 40 guesses with the bonds half made, and refined the lowest, which it also tried at 24 other places. Another learned potential climbed from 32 copies of the lowest tops. DFT tried 3 of the lowest paths, and a lower one may exist. Moves between sites and conformers are taken to be faster than the step. One calculator jumped between all these structures, which is the likely cause of any warning on its trajectory's energy.", "known_errors": ["Against 15 barriers of small molecules on Ru, Rh, Ir and NiAl, derived from measurements (three are those of functionals that match molecular beams, one of them RPBE), the mean absolute error was 0.41 eV (46% of the mean size) in rev-vdW-DF2, 0.50 (55%) in r²SCAN+rVV10, 0.35 (39%) in optB88-vdW and 0.16 (18%) in RPBE. On average rev-vdW-DF2 put the 7 from the gas 0.56 eV (77%) too low, the 5 splittings on the surface 0.29 eV (31%) too low and the 3 recombinations 0.28 eV (22%) too high. In rev-vdW-DF2, 29 differences between them of over 0.2 eV (0.87 on average) were 58% off, and 86% had the right sign. So rev-vdW-DF2 missed our pass mark (0.2 eV and 25%, with differences under 50% off and 85% right in sign). RPBE met it. Trends between faces are barely tested. No measured case had a halogen, a precursor or a large ligand, or was on Mo or a silicide.", "In all 26 whole reactions that were checked against tabulated enthalpies (of metal halides, carbonyls and RuO₄), all four methods put the way from the gaseous precursor to the film too far uphill, by a mean 1.6 to 1.9 eV a molecule (47% to 57% of the mean size). Their spread doesn't show this error, and how it's shared among the steps is unknown.", "A random 162 steps were searched again on PET-MAD alone, about three times as hard and from another seed. In rev-vdW-DF2 its top was over 0.1 eV lower (about 14% of a typical barrier) in 24, and that much higher in 11. Only 10 of the lower ones were converged saddles that lead to the products, and those were at most 0.5 eV lower.", "As a test of the program alone, VASP made r²SCAN+rVV10 single points on the same structures for 1099 steps of smaller fragments without spin. Its barriers differed from our DFT code's by a mean 0.004 eV (0.6% of their mean size), and by at most 0.03."], "outcome": "The top is a saddle that was converged on DFT's forces, with a negative curvature along its mode. DFT relaxations from its two sides gave the structures before and after it. Those could stop at 0.05 eV/Å, so either may be a shelf and no true minimum.", "top_above_the_reactants_eV": {"rev-vdW-DF2": 2.3, "r²SCAN+rVV10": 2.52, "optB88-vdW": 2.37, "RPBE": 2.35, "range": "0.22 eV, 9% of their mean size (0.22 eV without RPBE)"}, "reaction_energy_eV": {"rev-vdW-DF2": 1.5, "r²SCAN+rVV10": 1.76, "optB88-vdW": 1.43, "RPBE": 1.17, "range": "0.59 eV, 40% of their mean size (0.33 eV without RPBE)", "signs": "agree"}, "rates": {"about": "By transition-state theory, at kT/h over the highest in free energy of the top and the two sides, with no tunnelling, diffusion or count of equivalent paths. Where two fragments meet, a constant is per site, and is to be multiplied by both coverages. The adsorbate's atoms vibrate harmonically on a rigid slab, with imaginary modes and those under 50 cm⁻¹ raised to that, which understates the entropy of what is loosely bound.", "°C": [200, 300, 400], "forward": {"rev-vdW-DF2_zero_point_change_to_the_top_eV": -0.05, "rev-vdW-DF2_prefactor_over_the_top_at_300_°C_per_s": "1.6e+12", "log10_rate_constant_per_s": {"rev-vdW-DF2": [-11.8, -7.6, -4.6], "r²SCAN+rVV10": [-14.1, -9.5, -6.3], "optB88-vdW": [-12.6, -8.2, -5.2], "RPBE": [-12.4, -8.1, -5.1], "range": [2.3, 1.9, 1.7], "range_without_RPBE": [2.3, 1.9, 1.7]}}, "backward": {"rev-vdW-DF2_zero_point_change_to_the_top_eV": 0.01, "rev-vdW-DF2_prefactor_over_the_top_at_300_°C_per_s": "3.0e+10", "log10_rate_constant_per_s": {"rev-vdW-DF2": [2.0, 3.4, 4.4], "r²SCAN+rVV10": [2.4, 3.8, 4.7], "optB88-vdW": [0.5, 2.2, 3.4], "RPBE": [-2.1, 0.0, 1.5], "range": [4.5, 3.8, 3.2], "range_without_RPBE": [1.9, 1.6, 1.3]}}}, "in_rev-vdW-DF2": {"apart": {"Ru(acac)(CO)*": "Ru to 2 Al; O to 1 Al (×3)", "Ru(acac)*": "Ru to 4 Al and 1 Ru; O to 1 Al (×2)", "CO*": "C to 1 Al"}, "along_the_path": {"before": {"eV_against_the_top_on_the_structures_mesh": -1.32, "parting_Ru1–C16_Å": 1.99, "bonded": "Ru to 4 Al and 1 Ru; O to 1 Al (×3); C to 3 Al and 1 Ru"}, "top": {"eV_against_the_top_on_the_structures_mesh": 0.0, "parting_Ru1–C16_Å": 3.38, "bonded": "Ru to 4 Al and 1 Ru; O to 1 Al (×3); C to 3 Al and 1 Ru"}, "after": {"eV_against_the_top_on_the_structures_mesh": 0.0, "parting_Ru1–C16_Å": 3.52, "bonded": "Ru to 4 Al and 1 Ru; O to 1 Al (×3); C to 2 Al and 1 Ru"}}, "at_the_top": {"bonds_to_the_slab_Å": {"Ru1–Al(s)": [2.41, 2.44, 2.61, 2.65], "Ru1–Ru(s)": [2.57], "O7–Al(s)": [1.83], "O15–Al(s)": [1.83], "C16–Al(s)": [1.97, 2.18, 2.46], "C16–Ru(s)": [2.09], "O17–Al(s)": [1.86]}, "own_bonds_Å": {"Ru1–C6": 2.21, "C2–C6": 1.51, "C6–O7": 1.36, "Ru1–C8": 2.2, "C6–C8": 1.43, "Ru1–C10": 2.23, "C8–C10": 1.43, "C10–C11": 1.51, "C10–O15": 1.36, "C16–O17": 1.32}, "bader_charge_e": -4.34, "bader_charges_e": {"Ru1": -1.09, "C2": 0.04, "C6": 0.51, "O7": -1.3, "C8": -0.11, "C10": 0.52, "C11": 0.03, "O15": -1.3, "C16": -0.4, "O17": -1.28}, "work_function_eV": {"clean": 3.39, "with_it": 3.82}, "d_band_centre_of_the_bonded_atoms_when_clean_eV": -1.23, "largest_move_of_a_slab_atom_Å": 0.32, "wavenumbers_cm-1": "69 81 81 129 133 155 156 168 180 206 209 216 245 316 320 354 374 378 386 402 463 507 518 582 614 815 836 858 966 996 1006 1007 1100 1142 1197 1279 1293 1345 1347 1412 1416 1422 1432 1455 2919 2919 2969 2970 3025 3027 3049", "structure_Å": "Ru1 0.00 0.00 1.40; C2 -2.02 1.53 3.56; H3 -2.40 2.23 2.80; H4 -1.20 2.00 4.10; H5 -2.85 1.33 4.26; C6 -1.60 0.24 2.90; O7 -2.55 -0.30 2.09; C8 -0.52 -0.51 3.48; H9 0.03 0.03 4.25; C10 0.18 -1.62 2.92; C11 1.46 -2.07 3.59; H12 1.24 -2.90 4.28; H13 2.16 -2.44 2.83; H14 1.94 -1.25 4.15; O15 -0.37 -2.56 2.11; C16 2.43 2.28 0.85; O17 1.94 3.21 1.66; Ru(s) -0.20 -0.15 -1.16; Al(s) -2.39 -0.13 0.27; Al(s) -0.19 2.09 0.14; Al(s) 2.09 -0.07 0.20; Al(s) -0.21 -2.35 0.29; Ru(s) 1.98 2.05 -1.18; Al(s) 1.86 4.25 0.12; Al(s) 4.23 1.91 0.15"}}, "notes": ["Whatever has over nine atoms other than H is in a wider cell than the rest. Each energy is taken against its own cell's clean slab."], "doubts": ["Some of these results are doubtful; see the notes after them."], "notes_on_the_results": {"doubts": ["On a rigid slab the saddle has no imaginary mode, so its lowest one is left out of the rates."]}, "run_times": ["a search for a fragment's poses with the learned potential PET-MAD (143 atoms): 1,978 s on 16 vCPUs (AMD EPYC).", "a search for a step's saddles with the learned potential PET-MAD (143 atoms): 2,518 s on 16 vCPUs (AMD EPYC).", "rev-vdW-DF2 search for a saddle and its ends in our DFT code, with the learned potential PET-MAD choosing the steps, 2 runs (143 atoms): 789 to 7,807 s each on 16 vCPUs (AMD EPYC).", "rev-vdW-DF2 relaxation of a slab in our DFT code (126 atoms): 84 s on 16 vCPUs (AMD EPYC).", "rev-vdW-DF2 single point on a slab in our DFT code, with a search for lower electronic states, 3 runs (126 to 143 atoms): 52 to 933 s each on 16 vCPUs (AMD EPYC, Intel Xeon).", "r²SCAN+rVV10 single point on a slab in our DFT code, with a search for lower electronic states, 2 runs (126 to 143 atoms): 251 to 325 s each on 16 vCPUs (AMD EPYC).", "optB88-vdW single point on a slab in our DFT code, with a search for lower electronic states, 2 runs (126 to 143 atoms): 91 to 116 s each on 16 vCPUs (AMD EPYC, Intel Xeon).", "RPBE single point on a slab in our DFT code, with a search for lower electronic states, 2 runs (126 to 143 atoms): 63 to 80 s each on 16 vCPUs (AMD EPYC).", "searches for saddles and their ends with a learned potential, and not DFT (143 atoms): 23 s on one shared H100.", "rev-vdW-DF2 force constants of an adsorbate by finite differences in our DFT code, 3 runs (143 atoms): 1,137 to 4,304 s each on 16 vCPUs (Intel Xeon)."]}